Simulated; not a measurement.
{"formula": "CuSbSe", "space_group": "Pnma", "property": "surface energy and work function", "of": {"face": "(2 0 1)", "termination": "Cu, with Sb at 0.23 Å beneath it as cut"}, "method": {"name": "r²SCAN on a slab", "program": "dft", "known_error": "In our r²SCAN tests, work functions were 0.2 eV too low on average and up to 0.7 (37 faces of 16 crystals), and five elements' mean surface energies within 21% of measurement; compounds' are untested."}, "notes": ["The surface stress is rough: in our test on one face of a metal, it went from 0.8 to 1.9 N/m with the mesh and the thickness.", "The cut breaks 2.9 Cu–Sb (2.57 Å), 2.9 Cu–Se (2.41 Å) and 2.9 Sb–Sb (2.86 Å) bonds per nm², for the two new faces together.", "The slab is bare and stoichiometric. A learned potential (PET-OMat) chose its cut and starting positions, from which r²SCAN relaxed it. A reconstruction may have been missed, and no other thickness was tried.", "The values leave out spin–orbit coupling.", "The remaining notes are on the crystal's structure and ground state.", "r²SCAN puts Cu's and Ag's filled d levels too high, so such a compound's gap is typically 0.6 to 1.1 eV too narrow, and can close."], "caution": "Some of these results are doubtful; see the notes after them.", "structure": {"cell": {"a": 12.319, "b": 4.122, "c": 5.862}, "sites": [["Cu", "4c", 0.1805, 0.25, 0.0625], ["Sb", "4c", 0.0173, 0.25, 0.3347], ["Se", "4c", 0.3223, 0.25, 0.3449]], "relaxed_in": "r²SCAN", "starting_structure": "a guess, made by putting other elements into another crystal's structure, and relaxing or resizing it with learned potentials", "slab": {"atoms": 72, "thickness_A": 12.7, "surface_cell": {"a": 8.24, "b": 17.01, "gamma": 90.0}}}, "values": {"surface_energy_J_per_m2": 0.36, "work_function_eV": 4.52, "tensile_surface_stress_averaged_over_directions_N_per_m": 0.4, "outer_atoms_move_out_from_slab_middle_A": {"Cu": -0.79}}, "ground_state": {"method": "r²SCAN", "program": "dft", "energy_above_hull_meV_per_atom": 0, "magnetic_order": "none"}, "notes_on_the_results": {"notes": ["Relaxing forms new Sb–Sb bonds of 2.87 Å in place of severed ones, and doubles the face's cell.", "The atoms of so soft a crystal can stay where the learned potential left them, with forces under the limit, so the outer atoms' moves are unsure."]}, "run_times": {"this_property": ["The learned potential PET-OMat, first guess at the structure, which DFT may not use (12 atoms): 6 s on 4 vCPUs (AMD EPYC).", "The learned potential PET-OMat, screening and relaxations of candidate slabs, 3 runs (at most 112 atoms): from 82 s (1 face) to 6.8 min (13 faces) on 16 vCPUs, summing to 9.6 min.", "r²SCAN relaxation in a fixed cell, 3 runs (cell with vacuum): from 20 s (12 atoms, 63 k-points, 6 steps) to 3.8 min (72 atoms, 15 k-points, 6 steps) on 16 vCPUs (AMD EPYC), summing to 5.0 min.", "r²SCAN single point, 6 runs: from 20 s (12 atoms, 140 k-points, cell with vacuum) to 3.5 min (72 atoms, 28 k-points, cell with vacuum) on 16 vCPUs (AMD EPYC), summing to 6.3 min.", "r²SCAN single point with band energies, 2 runs (cell with vacuum): 29 s (12 atoms, 140 k-points, bands at 33 k-points) and 69 s (24 atoms, 70 k-points, bands at 21 k-points) on 16 vCPUs (AMD EPYC).", "Together these used 6.0 vCPU-hours.", "These runs were for 3 cuts of its faces together."]}}